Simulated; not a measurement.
{"fragment": "SiFCH3", "formula": "SiCH3F", "face": "Mo(110)", "about": "Part of a network of reactions for the thermal atomic layer deposition of Mo on itself. The slab was cut from the crystal at rev-vdW-DF2's lattice (a = 3.149 Å), and is 6.7 Å thick, with its lowest 50% of atoms held. In rev-vdW-DF2's tests of this slab with Cl, CO and an adatom, a finer k-mesh than the energies' moved an energy of adsorption by up to 0.03 eV (1.5%), a wider cell (where the site was the same) by 0.02 eV (0.8%), and more held layers by 0.02 eV (0.9%), where the percentages are of those energies' mean size. ", "method": "Plane-wave PAW DFT. rev-vdW-DF2 made the structures and vibrations, from starts that learned potentials proposed, and r²SCAN+rVV10, optB88-vdW and RPBE are single points on those structures. optB88-vdW is close kin to rev-vdW-DF2, so their agreement shows little, and RPBE has no dispersion, so it binds large fragments too weakly. A star marks what is adsorbed. Each fragment is alone in its cell on a clean face, where a film that grows is crowded and rough. Energies are electronic, with no zero-point energy unless they say so. The slab is Mo64, with its lowest 32 atoms held, in a cell of 1.12 nm² by 25 Å, with a dipole correction. Its k-mesh is 2×2 shifted for structures and 3×3 for energies, which are extrapolated from a Gaussian smearing of 0.2 eV. Each energy had a search for lower electronic states. rev-vdW-DF2's also tested for a magnet, and the other methods have spin only where it found one. Free molecules and solids were relaxed in rev-vdW-DF2 too, in cells and meshes of their own, and each method has one cutoff for them and the slab. Atoms count as bonded within 1.22 times the sum of their covalent radii plus 0.1 Å, and hollows of different stacking aren't told apart. Wavenumbers are with the slab held still, so by the reduced mass the stretch of a bond to one of its atoms is too low, by up to about half where that atom is much the lighter.", "search": "The learned potential PET-MAD relaxed 112 starts, which were made by docking it at random sites. It then tried 64 changes to the lowest. Another learned potential relaxed 144 more starts. DFT relaxed 5 of the proposed structures.", "known_errors": ["Against 9 binding energies of H, O and small molecules on Ru, Rh and Ir, derived from measurements, the mean absolute error was 0.33 eV (29% of the mean size) in rev-vdW-DF2, 0.49 (43%) in r²SCAN+rVV10, 0.33 (29%) in optB88-vdW and 0.29 (25%) in RPBE. In rev-vdW-DF2, all of them were too strong. RPBE's error is mostly that of NH₃ and two alkanes, which it binds too weakly or not at all. In rev-vdW-DF2, 7 differences between them of over 0.2 eV (0.61 on average) were 25% off, and 100% had the right sign. So rev-vdW-DF2 missed our pass mark (0.2 eV and 25%, with differences under 50% off and 85% right in sign). Trends between faces are barely tested. No measured case had a halogen, a precursor or a large ligand, or was on Mo or a compound.", "A random 75 early fragments were searched again, about three times as hard and from another seed. In rev-vdW-DF2 that found a state over 0.1 eV lower (3% of a mean formation energy) in 6 of them, by at most 0.8 eV. The larger ones among them had had about 50 to 65 starts on PET-MAD, where later ones have 112."], "first_starts_that_became_something_else_on_PET-MAD": {"SiCH3* + F*": 5}, "formation_energy_eV": {"reaction": "CH4(g) + SiH4(g) + HF(g) → SiFCH3* + 3 H2(g)", "rev-vdW-DF2": -2.1, "r²SCAN+rVV10": -2.27, "optB88-vdW": -2.06, "RPBE": -1.27, "range": "1.00 eV, 52% of their mean size (0.21 eV without RPBE)", "signs": "agree"}, "in_rev-vdW-DF2": {"bonded": "C to 1 Mo; Si to 3 Mo", "bonds_to_the_slab_Å": {"C1–Mo(s)": [2.67], "Si5–Mo(s)": [2.46, 2.66, 2.74]}, "own_bonds_Å": {"C1–H2": 1.13, "C1–H3": 1.1, "C1–H4": 1.1, "C1–Si5": 1.92, "Si5–F6": 1.63}, "bader_charge_e": -0.36, "bader_charges_e": {"C1": -0.74, "H2": -0.03, "H3": 0.04, "H4": 0.05, "Si5": 1.18, "F6": -0.87}, "work_function_eV": {"clean": 4.84, "with_it": 4.89}, "d_band_centre_of_the_bonded_atoms_when_clean_eV": -0.21, "largest_move_of_a_slab_atom_Å": 0.08, "wavenumbers_cm-1": "51 81 108 159 177 224 289 323 607 713 737 799 1264 1296 1396 2605 2947 3017", "poses_and_their_eV_above_it_on_the_structures_mesh": [["C to 1 Mo; Si to 3 Mo", 0.0], ["Si to 3 Mo; F to 1 Mo", 0.02], ["Si to 4 Mo; F to 1 Mo", 0.04]], "structure_Å": "C1 0.00 0.00 2.70; H2 0.37 0.84 2.04; H3 -0.89 0.41 3.20; H4 0.80 -0.16 3.44; Si5 -0.42 -1.73 2.00; F6 -0.41 -2.56 3.40; Mo(s) 0.37 -0.10 0.06; Mo(s) -1.52 -2.69 0.01; Mo(s) 1.24 -2.70 0.05"}, "run_times": ["a search for a fragment's poses with the learned potential PET-MAD (70 atoms): 291 s on 16 vCPUs (AMD EPYC).", "relaxations with a learned potential, and not DFT (70 atoms): 30 s on one shared H100.", "rev-vdW-DF2 relaxation of a slab, 6 runs (64 to 70 atoms): 29 to 241 s each on 16 vCPUs (AMD EPYC, Intel Xeon).", "rev-vdW-DF2 single point on a slab, with a search for lower electronic states, 4 runs (64 to 70 atoms): 20 to 1,183 s each on 16 vCPUs (AMD EPYC, Intel Xeon).", "r²SCAN+rVV10 single point on a slab, with a search for lower electronic states, 2 runs (64 to 70 atoms): 166 to 264 s each on 16 vCPUs (AMD EPYC, Intel Xeon).", "optB88-vdW single point on a slab, with a search for lower electronic states, 2 runs (64 to 70 atoms): 41 to 60 s each on 16 vCPUs (AMD EPYC).", "RPBE single point on a slab, with a search for lower electronic states, 2 runs (64 to 70 atoms): 45 to 129 s each on 16 vCPUs (AMD EPYC, Intel Xeon).", "rev-vdW-DF2 force constants of an adsorbate by finite differences in the DFT code (70 atoms): 1,543 s on 16 vCPUs (Intel Xeon)."]}